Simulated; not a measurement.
{"formula": "B2O3", "space_group": "Cmc2_1", "property": "point defect", "of": {"defect": "Si on B's site"}, "method": {"name": "HSE06 supercell at one k-point, with the atoms held where r²SCAN left them after a search in PBEsol, and corrected for its size", "program": "VASP 6.6.1, with our DFT code for the band gap and the permittivities, and pydefect 0.10.1 for the correction"}, "notes": ["Charges from +1 to −3 were calculated, in a supercell of 120 atoms whose images lie 10.0 Å apart. There, at one mean-value k-point, away from Γ, VASP relaxed 20 defect structures with PBEsol, and then, with r²SCAN, the best at each charge that the defect held. A relaxation stops, often at its first step in the second functional, once it is predicted to gain under 4 meV more in the first or 8 meV in the second, and that gain is counted. One that runs out of steps may have up to 50 meV left. The size correction (after Kumagai and Oba) uses a static permittivity of 6.1 to 6.3 by axis.", "Only the nearest neighbours are listed, so longer bonds may be left out.", "The remaining notes are on the crystal's structure and ground state.", "The measured crystal that matches it was made under high pressure, and may be only metastable at normal pressure.", "A real form can lie above another if it is made at high pressure or temperature. DFT can also misrank two forms, as r²SCAN puts rutile above anatase, and hcp Co above bcc.", "The gap in r²SCAN is typically 20 to 30% too narrow, by our tests."], "caution": "Some of these results are doubtful; see the notes after them.", "structure": {"cell": {"a": 7.809, "b": 4.617, "c": 4.132}, "sites": [["B", "8b", 0.1651, 0.1591, 0], ["O", "4a", 0, 0.2453, 0.9325], ["O", "8b", 0.2091, 0.1304, 0.3505]], "relaxed_in": "r²SCAN", "starting_structure": "a measured one from the Crystallography Open Database"}, "values": {"host_band_gap_eV": 10.64, "stable_charges": null, "transition_levels": [{"charges": "+1/-1", "above_valence_band_eV": 6.26, "below_conduction_band_eV": 4.38}, {"charges": "-1/-3", "above_valence_band_eV": null, "below_conduction_band_eV": null}]}, "ground_state": {"method": "r²SCAN", "program": "our DFT code", "energy_above_hull_meV_per_atom": 11, "magnetic_order": "none"}, "notes_on_the_results": {"notes": ["VASP then ran HSE06 on five of the defect's structures and on the perfect cell, with the atoms held. Those are the states that were stable in r²SCAN or might become so, and the hybrid hasn't tested any other charge. The valence-band top is the perfect cell's highest level, moved by r²SCAN's step from its k-point to the true top, and the gap of 10.6 eV is HSE06's by our DFT code.", "The study in r²SCAN has these doubts. At a charge of −3, but for the move of the conduction-band bottom to HSE06's, electrons are bound hardly more deeply than in the perfect crystal, if at all, and may lie on the host. So that charge isn't counted. Whether a charge more negative than −1 is stable isn't known, since that turns on an energy that this method can't give. The hybrid ran only on its structures, so a level beside a charge of −3 isn't settled here either.", "As the Fermi level rises through the gap, the defect's charge seems to go from +1 to −1, then −3. (+1/−1) lies 6.26 eV above the valence-band top and 4.38 eV below the conduction-band bottom. It takes more than one electron at once (negative U), and there the charge 0 lies 0.82 eV higher. (−1/−3) isn't settled, and came out 7.84 eV above the valence-band top and 2.79 eV below the conduction-band bottom. It takes more than one electron at once (negative U), and there the charge −2 lies 0.59 eV higher.", "Counting from the valence-band top, the study from r²SCAN's energies, in the same gap, has (+1/−1) at 6.27 eV; (−1/−3) at 7.87 eV. Not all of that study's levels are settled.", "At a charge of +1, it has 4 O at 1.55 to 1.64 Å, where B had 4 O at 1.38 to 1.51 Å. At a charge of −1, it has 4 O at 1.57 to 1.88 Å, where B had 4 O at 1.38 to 1.51 Å, and lies 0.4 Å off the site, and one B atom has moved 1.0 Å off its site. At a charge of −3, it has 3 O at 1.57 to 1.72 Å, where B had 4 O at 1.38 to 1.51 Å (of which 1 O is now 2.35 Å away), and lies 0.8 Å off the site, and 2 B atoms have moved 0.8 to 1.0 Å off their sites.", "HSE06 often makes so wide a gap too narrow, by a few tenths of an eV or, in the widest, by over 2 eV, so levels may lie further from one edge or both than is given, and one just inside the true gap may be missed.", "The remaining notes are on the crystal's structure and ground state.", "The crystal lies 11 meV per atom above another structure of this formula, a measured one (COD 1510796) in space group P3_121."], "on_the_method": {"known_error": "Twenty donors' levels were 0.13 eV from measured ones on average, but the eight deeper than 0.1 eV were 0.3 off and the worst 1.2."}}, "run_times": {"this_property": ["Our DFT code, r²SCAN single point (10 atoms, 120 k-points): 6 s on 4 vCPUs (AMD EPYC).", "Our DFT code, HSE06 single point with band energies (10 atoms, 64 k-points, bands at 4 k-points): 16 s on 16 vCPUs (AMD EPYC).", "Our DFT code, r²SCAN single point with band energies (10 atoms, 7×7×7 k-mesh, bands at 4 k-points): 8 s on 4 vCPUs (AMD EPYC).", "Our DFT code, r²SCAN DFPT Γ-point phonons, permittivity and Born charges with their ground state (10 atoms, 120 k-points, further k-points of its own for the field's response): 11 s on 16 vCPUs (AMD EPYC).", "pydefect, finite-size charge corrections, 25 runs: 2 to 4 s each on 4 vCPUs, summing to 65 s.", "Its runs, timed or not, include those on the perfect crystal, and the semilocal search for the defect's structures."]}}